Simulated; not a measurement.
{"formula": "Y8P3S4", "space_group": "C2/m", "property": "orbital make-up of the electronic states", "method": {"name": "r²SCAN, with Löwdin's projections of the states", "program": "our DFT code", "known_error": "In our tests on 61 crystals, our DFT code and VASP agreed within 0.05 eV on a centre and 1 point on a share nine times in ten, but another choice of orbitals often changes a share by 10 to 60% of itself, and typically moves a centre by 0.1 eV, or by 0.3 for an early metal's d and 0.7 for a metal's p."}, "notes": ["Our DFT code projects the states on free atoms' orbitals, made orthogonal by Löwdin's method, and our own script averages over energy, so counts and shares are approximate.", "A shell's centre is the mean energy of the middle 80% of its filled states, over all its element's atoms, and its marks are the means around their 10% and 90% points. Its count includes its share of the bonds, so a formally empty shell has one too.", "Energies are from the Fermi level, and states are counted down to −17 eV. A shell may have gaps between its marks, so its centre is a mean and needn't be a level. Weight in a distant band can pull a mark far out, and the centre too.", "Densities of states are of both spins, and are converged to about 5%, except beside narrow peaks and in dips. Those at the Fermi level are averaged over about 0.1 eV, so beside a steep edge they take in its tail.", "The rest of the states lies in shells that aren't named, such as most elements' outer s, or in no orbital, as between the atoms. Most metals' empty p shells aren't projected on, so their neighbours' counts and shares take in part of that weight.", "The d shell of Y is wide enough to take in part of the neighbours' states, so its weight in the filled states and at the Fermi level can be too high."], "structure": {"cell": {"a": 11.105, "b": 11.134, "c": 7.862, "beta": 134.83}, "sites": [["Y", "4g", 0, 0.247, 0], ["Y", "4h", 0, 0.2522, 0.5], ["Y", "4i", 0.2474, 0, 0.4963], ["Y", "4i", 0.2513, 0, 0.007], ["P", "2a", 0, 0, 0], ["P", "4f", 0.25, 0.25, 0.5], ["S", "2b", 0, 0.5, 0], ["S", "2d", 0, 0.5, 0.5], ["S", "4e", 0.25, 0.25, 0]], "relaxed_in": "r²SCAN", "starting_structure": "a calculated one from the Alexandria database"}, "values": {"filled_shells": {"Y 4d": {"electrons_per_atom": 2.1, "centre_eV": null, "lower_mark_eV": null, "upper_mark_eV": -0.4}, "P 3p": {"electrons_per_atom": 4.0, "centre_eV": -3.3, "lower_mark_eV": -4.5, "upper_mark_eV": -2.4}, "S 3p": {"electrons_per_atom": 4.6, "centre_eV": -5.24, "lower_mark_eV": -6.1, "upper_mark_eV": -4.2}}, "states_at_the_fermi_level_per_eV_per_atom": 0.36, "mean_states_per_eV_per_atom_in_ranges_from_the_fermi_level": {"−1.5 to 0 eV": 0.31, "−0.3 to 0 eV": 0.4, "0 to 0.3 eV": 0.27, "0 to 1.5 eV": 0.49}, "shares_at_the_fermi_level_percent": {"Y 4d": 84, "P 3p": 5, "S 3p": 4, "the rest": 8}, "states_at_the_fermi_level_per_eV_per_atom_of_its_element": {"Y 4d": 0.57, "P 3p": 0.085, "S 3p": 0.053}}, "ground_state": {"method": "r²SCAN", "program": "our DFT code", "energy_above_hull_meV_per_atom": 17, "magnetic_order": "none"}, "notes_on_the_results": {"notes": ["Part of Y 4d lies far down, among the s bands, which pull its lower mark down to −9.7 eV, and can pull its centre too, which comes out at −3.40 eV, so neither is given as a value.", "Within 1.5 eV of the Fermi level the density of states, per eV and atom and averaged over about 0.1 eV, is highest (0.68) at the upper end of that range. Within 1.5 eV of the Fermi level it is lowest (0.021) at the lower end of that range."]}, "run_times": {"this_property": ["Our DFT code, r²SCAN single point with density of states (15 atoms, 252 k-points, 1,200-point k-mesh for the density of states): 69 s on 16 vCPUs (AMD EPYC)."]}}